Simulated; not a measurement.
{"formula": "ZnGaAlSe4", "space_group": "I-4", "property": "Seebeck coefficient against doping and temperature", "of": {"carriers": "holes"}, "method": {"name": "Boltzmann equation at a constant relaxation time, on r²SCAN's bands with spin–orbit coupling", "program": "The DFT code and BoltzTraP2 26.3.1", "known_error": "In our only tests with gaps over 1 eV in r²SCAN, on three oxides and TiCoSb, whose gaps reach 2.2 eV, it fell short of all 14 measured coefficients, typically by a third."}, "notes": ["BoltzTraP2 interpolated the bands from 258 k-points that symmetry leaves distinct, and misses further points near the edges by about 1 meV.", "Each mass is that of one parabolic band with as many holes and the same conductivity or Seebeck coefficient.", "The values without an axis are for grains of all orientations side by side.", "While one sign of carrier conducts, the coefficient depends on how the relaxation time changes with energy, and not on its length. The second set of values has scattering in proportion to the density of states, which in doped crystals missed measurements by more, nearly always falling short, and sometimes had the wrong sign.", "Doping only moves the Fermi level in the static crystal's bands, which is crude at 10²¹ per cm³. Phonon drag and polarons are left out, and whether the crystal can be so doped or so heated isn't calculated.", "The remaining notes are on the crystal's structure and ground state.", "The gap in r²SCAN is typically 20 to 30% too narrow, by our tests."], "values": {"net_doping_per_cm3": [1e+18, 1e+19, 1e+20, 1e+21], "seebeck_coefficient_microvolt_per_K": {"300 K": [552, 356, 176, 67], "600 K": [666, 469, 278, 126], "900 K": [736, 538, 342, 168]}, "seebeck_coefficient_with_scattering_by_density_of_states_microvolt_per_K": {"300 K": [474, 281, 114, 20], "600 K": [581, 383, 195, 50], "900 K": [645, 447, 253, 86]}, "seebeck_coefficient_by_axis_microvolt_per_K": {"a": {"300 K": [552, 355, 174, 66], "600 K": [665, 467, 276, 124], "900 K": [733, 535, 340, 165]}, "c": {"300 K": [553, 357, 178, 68], "600 K": [670, 472, 281, 129], "900 K": [740, 542, 347, 174]}}, "conductivity_over_relaxation_time_1e18_per_ohm_m_s": {"300 K": [0.03, 0.3, 2.9, 24], "600 K": [0.026, 0.26, 2.6, 22], "900 K": [0.023, 0.23, 2.2, 20]}, "conductivity_over_relaxation_time_by_axis_1e18_per_ohm_m_s": {"a": {"300 K": [0.03, 0.3, 2.9, 24], "600 K": [0.026, 0.26, 2.5, 22], "900 K": [0.022, 0.22, 2.2, 19]}, "c": {"300 K": [0.03, 0.29, 2.9, 24], "600 K": [0.026, 0.26, 2.6, 23], "900 K": [0.023, 0.23, 2.3, 21]}}, "fermi_level_below_the_valence_band_top_eV": {"300 K": [-0.09, -0.03, 0.04, 0.19], "600 K": [-0.26, -0.14, -0.01, 0.16], "900 K": [-0.45, -0.27, -0.09, 0.13]}, "conductivity_mass_in_electron_masses": {"300 K": [0.95, 0.95, 0.98, 1.2], "600 K": [1.1, 1.1, 1.1, 1.3], "900 K": [1.2, 1.2, 1.3, 1.4]}, "seebeck_mass_in_electron_masses": {"300 K": [1.6, 1.6, 1.7, 2.3], "600 K": [1.9, 1.9, 2.0, 2.4], "900 K": [2.2, 2.2, 2.2, 2.4]}, "highest_power_factor_over_relaxation_time_1e10_W_per_m_K2_s": {"300 K": 11, "600 K": 35, "900 K": 56}, "doping_at_that_power_factor_per_cm3": {"300 K": 1e+21, "600 K": 1e+21, "900 K": 1e+21}, "seebeck_coefficient_at_that_power_factor_microvolt_per_K": {"300 K": 67, "600 K": 126, "900 K": 168}, "with_a_coefficient_of_at_least_100_microvolt_per_K": {"highest_power_factor_over_relaxation_time_1e10_W_per_m_K2_s": {"300 K": 10}, "doping_at_that_power_factor_per_cm3": {"300 K": 4e+20}, "seebeck_coefficient_at_that_power_factor_microvolt_per_K": {"300 K": 100}}, "gap_of_these_bands_eV": 2.43}, "structure": {"cell": {"a": 5.566, "c": 10.94}, "sites": [["Zn", "2a", 0, 0, 0], ["Ga", "2c", 0, 0.5, 0.25], ["Al", "2b", 0, 0, 0.5], ["Se", "8g", 0.2362, 0.2539, 0.6309]], "relaxed_in": "r²SCAN", "starting_structure": "a calculated one from the Open Quantum Materials Database"}, "ground_state": {"method": "r²SCAN", "program": "dft", "energy_above_hull_meV_per_atom": 1, "magnetic_order": "none"}, "notes_on_the_results": {"notes": ["The bands have a gap of 2.43 eV, against a gap of 2.55 eV without spin–orbit coupling.", "Within 0.3 eV of their top, the valence bands have maxima at Γ (one valley, shared by 2 bands).", "The highest power factor is sought among the dopings of 10¹⁷ to 10²¹ per cm³ that give the coefficient the carriers' own sign, and leave the Fermi level within 0.5 eV of the gap. At 300, 600 and 900 K it is still rising at one of those limits. At 300 K its coefficient is under 100 μV/K in size, so the carriers' own conduction of heat would leave a poor thermoelectric."]}, "run_times": {"this_property": ["r²SCAN+SOC single point with band energies, 3 runs (7 atoms, 4×4×4 k-mesh): from 10 s (bands at 39 k-points) to 29 s (bands at 132 k-points) on 16 vCPUs (AMD EPYC), summing to 64 s.", "r²SCAN+SOC single point with band energies (7 atoms, 4×4×4 k-mesh, bands at 3 k-points): 13 s on 4 vCPUs (AMD EPYC).", "BoltzTraP2, band interpolation and Boltzmann transport (7 atoms, 14 bands, 258 irreducible k-points): 21 s on 4 vCPUs (Intel Xeon).", "BoltzTraP2, band interpolation and search for valleys (7 atoms, 14 bands, 258 irreducible k-points): 18 s on 4 vCPUs (Intel Xeon).", "Together these used 21 vCPU-minutes."]}}